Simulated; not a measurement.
{"step": "Ru(PhEt)(chd)* → Ru(cyclo[C(CHCH3)CHCHCHCHCH])(chd)* + H*", "abbreviations": {"PhEt": "ethylbenzene, C8H10", "chd": "1,3-cyclohexadiene, C6H8"}, "face": "Ru(0001)", "about": "Part of a network of reactions for the thermal atomic layer deposition of Ru on itself. The slab was cut from the crystal at rev-vdW-DF2's lattice (a = 2.711, c = 4.276 Å), and is 6.4 Å thick, with its lowest 50% of atoms held. In rev-vdW-DF2's tests of this slab with Cl, CO and an adatom, a finer k-mesh than the energies' moved an energy of adsorption by up to 0.01 eV (0.5%), a wider cell (where the site was the same) by 0.01 eV (0.6%), and more held layers by 0.07 eV (3.3%), where the percentages are of those energies' mean size.", "method": "Plane-wave PAW DFT in our DFT code. rev-vdW-DF2 made the structures and vibrations, from starts that learned potentials proposed, and r²SCAN+rVV10, optB88-vdW and RPBE are single points on those structures. optB88-vdW is close kin to rev-vdW-DF2, so their agreement shows little, and RPBE has no dispersion, so it binds large fragments too weakly. A star marks what is adsorbed. Each fragment is alone in its cell on a clean face, where a film that grows is crowded and rough. Energies are electronic, with no zero-point energy unless they say so. The slab is Ru100, with its lowest 50 atoms held, in a cell of 1.59 nm² by 27.5 Å, with a dipole correction. Its k-mesh is 2×2 shifted for structures and 3×3 shifted for energies, which are extrapolated from a Gaussian smearing of 0.2 eV. Each energy had a search for lower electronic states. rev-vdW-DF2's also tested for a magnet, and the other methods have spin only where it found one. Wavenumbers are with the slab held still, so by the reduced mass the stretch of a bond to one of its atoms is too low, by up to about half where that atom is much the lighter. Reactants and products are each at their lowest found, and apart, from runs that aren't among those timed here. For a metal complex that any cycle doses, a whole silane, H2, O2, O3 and N2O, that is only among the forms in which it lands from the gas. Free molecules and solids were relaxed in rev-vdW-DF2 too, in cells and meshes of their own, and each method has one cutoff for them and the slab. Atoms count as bonded within 1.22 times the sum of their covalent radii plus 0.1 Å, and hollows of different stacking aren't told apart.", "search": "The learned potential PET-MAD began 18 scans and 40 guesses with the bonds half made, and refined the lowest, which it also tried at 24 other places. Another learned potential climbed from 32 copies of the lowest tops. DFT tried 2 of the lowest paths, and a lower one may exist. Moves between sites and conformers are taken to be faster than the step. One calculator jumped between all these structures, which is the likely cause of any warning on its trajectory's energy.", "known_errors": ["Against 15 barriers of small molecules on Ru, Rh, Ir and NiAl, derived from measurements (three are those of functionals that match molecular beams, one of them RPBE), the mean absolute error was 0.41 eV (46% of the mean size) in rev-vdW-DF2, 0.50 (55%) in r²SCAN+rVV10, 0.35 (39%) in optB88-vdW and 0.16 (18%) in RPBE. On average rev-vdW-DF2 put the 7 from the gas 0.56 eV (77%) too low, the 5 splittings on the surface 0.29 eV (31%) too low and the 3 recombinations 0.28 eV (22%) too high. In rev-vdW-DF2, 29 differences between them of over 0.2 eV (0.87 on average) were 58% off, and 86% had the right sign. So rev-vdW-DF2 missed our pass mark (0.2 eV and 25%, with differences under 50% off and 85% right in sign). RPBE met it. Trends between faces are barely tested. No measured case had a halogen, a precursor or a large ligand, or was on Mo or a silicide.", "In all 26 whole reactions that were checked against tabulated enthalpies (of metal halides, carbonyls and RuO₄), all four methods put the way from the gaseous precursor to the film too far uphill, by a mean 1.6 to 1.9 eV a molecule (47% to 57% of the mean size). Their spread doesn't show this error, and how it's shared among the steps is unknown.", "A random 162 steps were searched again on PET-MAD alone, about three times as hard and from another seed. In rev-vdW-DF2 its top was over 0.1 eV lower (about 14% of a typical barrier) in 24, and that much higher in 11. Only 10 of the lower ones were converged saddles that lead to the products, and those were at most 0.5 eV lower.", "As a test of the program alone, VASP made r²SCAN+rVV10 single points on the same structures for 1099 steps of smaller fragments without spin. Its barriers differed from our DFT code's by a mean 0.004 eV (0.6% of their mean size), and by at most 0.03."], "outcome": "The top is a saddle that was converged on DFT's forces, with a negative curvature along its mode. DFT relaxations from its two sides gave the structures before and after it. Those could stop at 0.05 eV/Å, so either may be a shelf and no true minimum.", "top_above_the_reactants_eV": {"rev-vdW-DF2": 0.29, "r²SCAN+rVV10": 0.29, "optB88-vdW": 0.37, "RPBE": 0.45, "range": "0.16 eV, 46% of their mean size (0.08 eV without RPBE)"}, "top_above_the_free_molecule_eV": {"rev-vdW-DF2": -1.66, "r²SCAN+rVV10": -2.1, "optB88-vdW": -1.48, "RPBE": 0.84, "range": "2.94 eV, 193% of their mean size (0.62 eV without RPBE)", "signs": "differ, but only by RPBE's"}, "reaction_energy_eV": {"rev-vdW-DF2": -2.66, "r²SCAN+rVV10": -2.93, "optB88-vdW": -2.49, "RPBE": -1.37, "range": "1.56 eV, 66% of their mean size (0.44 eV without RPBE)", "signs": "agree"}, "rates": {"about": "By transition-state theory, at kT/h over the highest in free energy of the top and the two sides, with no tunnelling, diffusion or count of equivalent paths. Where two fragments meet, a constant is per site, and is to be multiplied by both coverages. The adsorbate's atoms vibrate harmonically on a rigid slab, with imaginary modes and those under 50 cm⁻¹ raised to that, which understates the entropy of what is loosely bound.", "°C": [200, 300, 400], "forward": {"rev-vdW-DF2_zero_point_change_to_the_top_eV": -0.14, "rev-vdW-DF2_prefactor_over_the_top_at_300_°C_per_s": "9.9e+12", "log10_rate_constant_per_s": {"rev-vdW-DF2": [11.3, 11.7, 12.0], "r²SCAN+rVV10": [11.3, 11.7, 11.9], "optB88-vdW": [10.5, 11.0, 11.3], "RPBE": [9.6, 10.3, 10.7], "range": [1.7, 1.4, 1.3], "range_without_RPBE": [0.8, 0.7, 0.7]}}, "backward": {"rev-vdW-DF2_zero_point_change_to_the_top_eV": 0.08, "rev-vdW-DF2_prefactor_over_the_top_at_300_°C_per_s": "1.6e+14", "log10_rate_constant_per_s": {"rev-vdW-DF2": [-18.1, -12.4, -8.4], "r²SCAN+rVV10": [-21.0, -14.8, -10.5], "optB88-vdW": [-17.2, -11.6, -7.8], "RPBE": [-6.0, -2.4, 0.1], "range": [15.0, 12.4, 10.6], "range_without_RPBE": [3.8, 3.2, 2.7]}}, "from_the_gas": {"about": "Of an ideal gas that is trapped at every collision, and then either leaves or takes this step, on 15 sites a nm².", "collisions_per_site_and_s_at_10_Pa": [4800.0, 4300.0, 4000.0], "log10_chance_per_collision": {"rev-vdW-DF2": [0.0, 0.0, 0.0], "r²SCAN+rVV10": [0.0, 0.0, 0.0], "optB88-vdW": [0.0, 0.0, 0.0], "RPBE": [-12.5, -11.1, -10.1], "range": [12.5, 11.1, 10.1], "range_without_RPBE": [0.0, 0.0, 0.0]}}}, "in_rev-vdW-DF2": {"apart": {"Ru(PhEt)(chd)*": "C to 1 Ru (×4)", "Ru(cyclo[C(CHCH3)CHCHCHCHCH])(chd)*": "Ru to 4 Ru; C to 1 Ru (×8); C to 2 Ru; H to 1 Ru", "H*": "H to 3 Ru"}, "along_the_path": {"before": {"eV_against_the_top_on_the_structures_mesh": -0.3, "parting_C6–H8_Å": 1.14, "bonded": "C to 1 Ru (×4)"}, "top": {"eV_against_the_top_on_the_structures_mesh": 0.0, "parting_C6–H8_Å": 1.47, "bonded": "C to 1 Ru (×4); H to 1 Ru"}, "after": {"eV_against_the_top_on_the_structures_mesh": -0.57, "parting_C6–H8_Å": 2.35, "bonded": "C to 1 Ru (×4); H to 3 Ru"}}, "at_the_top": {"bonds_to_the_slab_Å": {"C6–Ru(s)": [2.39], "H8–Ru(s)": [1.7], "C10–Ru(s)": [2.24], "C14–Ru(s)": [2.24], "C18–Ru(s)": [2.24]}, "own_bonds_Å": {"C2–C6": 1.52, "Ru1–C9": 2.29, "C6–C9": 1.47, "Ru1–C10": 2.31, "C9–C10": 1.47, "Ru1–C12": 2.25, "C10–C12": 1.46, "Ru1–C14": 2.27, "C12–C14": 1.46, "Ru1–C16": 2.26, "C14–C16": 1.46, "Ru1–C18": 2.31, "C9–C18": 1.47, "C16–C18": 1.46, "Ru1–C20": 2.13, "Ru1–C22": 2.13, "C20–C22": 1.43, "Ru1–C24": 2.15, "C22–C24": 1.44, "C24–C26": 1.52, "C26–C29": 1.54, "Ru1–C32": 2.15, "C20–C32": 1.43, "C29–C32": 1.52}, "bader_charge_e": -0.19, "bader_charges_e": {"Ru1": 0.62, "C2": 0.03, "C6": -0.07, "C9": -0.07, "C10": -0.17, "C12": -0.15, "C14": -0.18, "C16": -0.15, "C18": -0.17, "C20": -0.1, "C22": -0.11, "C24": -0.1, "C26": 0.06, "C29": 0.06, "C32": -0.1}, "work_function_eV": {"clean": 5.29, "with_it": 4.11}, "d_band_centre_of_the_bonded_atoms_when_clean_eV": -1.46, "largest_move_of_a_slab_atom_Å": 0.1, "wavenumbers_cm-1": "849i 34 35 51 64 69 82 101 121 132 149 175 209 235 250 269 274 298 366 377 391 413 437 447 463 494 514 525 547 559 564 610 706 736 783 785 791 815 831 841 857 860 863 888 889 918 933 939 949 985 996 1006 1011 1038 1052 1075 1084 1096 1111 1124 1161 1163 1221 1229 1240 1284 1294 1298 1311 1335 1352 1355 1364 1383 1393 1411 1416 1422 1430 1439 1451 1768 2897 2909 2910 2953 2961 2972 2977 3002 3012 3012 3022 3024 3051 3060 3062 3076 3079", "structure_Å": "Ru1 0.00 0.00 4.02; C2 -2.57 2.84 3.23; H3 -3.58 3.29 3.27; H4 -2.21 2.68 4.26; H5 -1.92 3.58 2.74; C6 -2.61 1.52 2.48; H7 -3.36 0.83 2.91; H8 -3.57 1.92 1.45; C9 -1.33 0.80 2.34; C10 -0.05 1.50 2.26; H11 0.00 2.55 2.56; C12 1.20 0.75 2.26; H13 2.13 1.28 2.44; C14 1.22 -0.71 2.23; H15 2.12 -1.25 2.54; C16 -0.07 -1.40 2.24; H17 -0.09 -2.48 2.43; C18 -1.33 -0.66 2.25; H19 -2.23 -1.20 2.55; C20 -0.21 0.98 5.90; H21 -0.67 1.97 5.98; C22 -1.00 -0.21 5.89; H23 -2.09 -0.17 5.95; C24 -0.26 -1.41 5.61; H25 -0.84 -2.31 5.40; C26 1.08 -1.65 6.29; H27 1.60 -2.47 5.76; H28 0.91 -2.01 7.32; C29 1.94 -0.37 6.28; H30 2.23 -0.08 7.31; H31 2.88 -0.53 5.73; C32 1.18 0.78 5.63; H33 1.78 1.68 5.44; Ru(s) -2.63 1.53 0.09; Ru(s) 0.13 1.55 0.02; Ru(s) 1.48 -0.85 0.01; Ru(s) -1.27 -0.87 0.02"}}, "notes": ["Ru(PhEt)(chd)* is taken as it lands from the gas, with no full bond from its Ru to the slab. A form with one may be much lower, and may be the one in which it lands on another face.", "Whatever has over nine atoms other than H is in a wider cell than the rest. Each energy is taken against its own cell's clean slab.", "In RPBE the reactant lies above the free molecule at this structure, so that method's rates here mean little."], "doubts": ["Some of these results are doubtful; see the notes after them."], "notes_on_the_results": {"doubts": ["Ru(cyclo[C(CHCH3)CHCHCHCHCH])(chd)* has a ring that lies on the slab, and holds its Ru by only one carbon, so it's well on the way to splitting."]}, "run_times": ["a search for a fragment's poses with the learned potential PET-MAD (133 atoms): 677 s on 16 vCPUs (AMD EPYC).", "a search for a step's saddles with the learned potential PET-MAD (133 atoms): 2,192 s on 16 vCPUs (AMD EPYC).", "rev-vdW-DF2 search for a saddle and its ends in our DFT code, with the learned potential PET-MAD choosing the steps (133 atoms): 2,185 s on 16 vCPUs (AMD EPYC).", "rev-vdW-DF2 relaxation of a slab in our DFT code (100 atoms): 82 s on 16 vCPUs (AMD EPYC).", "rev-vdW-DF2 single point on a slab in our DFT code, with a search for lower electronic states, 3 runs (100 to 133 atoms): 43 to 1,080 s each on 16 vCPUs (AMD EPYC).", "r²SCAN+rVV10 single point on a slab in our DFT code, with a search for lower electronic states, 2 runs (100 to 133 atoms): 330 to 557 s each on 16 vCPUs (AMD EPYC).", "optB88-vdW single point on a slab in our DFT code, with a search for lower electronic states, 2 runs (100 to 133 atoms): 94 to 220 s each on 16 vCPUs (AMD EPYC).", "RPBE single point on a slab in our DFT code, with a search for lower electronic states, 2 runs (100 to 133 atoms): 73 to 167 s each on 16 vCPUs (AMD EPYC).", "searches for saddles and their ends with a learned potential, and not DFT (133 atoms): 22 s on one shared H100.", "rev-vdW-DF2 force constants of an adsorbate by finite differences in our DFT code, 6 runs (133 atoms): 1,416 to 2,156 s each on 16 vCPUs (AMD EPYC)."]}